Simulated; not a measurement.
{"formula": "KBe2(BO3)F2", "space_group": "R32", "property": "band gap", "method": {"name": "HSE06, without phonons or spin–orbit coupling, but for the values that name the coupling", "program": "dft"}, "notes": ["Coordinates of k are in the reciprocal axes of the conventional cell."], "structure": {"cell": {"a": 4.425, "c": 18.535}, "sites": [["K", "3a", 0, 0, 0], ["Be", "6c", 0, 0, 0.1976], ["B", "3b", 0, 0, 0.5], ["O", "9e", 0.6906, 0, 0.5], ["F", "6c", 0, 0, 0.2797]], "relaxed_in": "r²SCAN", "starting_structure": "a measured one from the Crystallography Open Database"}, "values": {"band_gap_eV": 8.13, "gap_type": "direct", "valence_top_at": "Γ", "conduction_bottom_at": "Γ", "least_direct_gap_eV": 8.13, "band_gap_with_spin_orbit_eV": 8.12}, "measured": ["The measured optical gap is 8.43 eV, at an unstated temperature, from the absorption edge, taken here to be of the form with space group R32 (quoted by Halasyamani and Rondinelli, Nature Communications, 2018).", "A measured optical gap includes the effect of vibrations, which usually narrow it, by as much as 1 eV in the widest gaps. The exciton's binding lowers it too, and only some calculations include that. It can lie above a calculated one where the gap is indirect or forbidden, or where it is read from a Tauc plot, which depends on the kind of transition that is assumed.", "Measured: optical gap 8.43 eV (UV absorption edge).", "Measured: optical gap 8.45 eV (UV absorption edge)."], "ground_state": {"method": "r²SCAN", "program": "dft", "energy_above_hull_meV_per_atom": 0, "band_gap_eV": 6.95, "magnetic_order": "none"}, "notes_on_the_results": {"notes": ["The valence bands are as high at a point near k = (0, 0, 0.6), to within 0.01 eV.", "The gap with spin–orbit coupling is HSE06's, less the 0.01 eV that the coupling takes from the gap in r²SCAN on this structure."], "on_the_method": {"known_error": "In our tests on 19 crystals other than halides to which it gave over 6 eV, HSE06 missed the measured gap, mostly an edge of absorption, by 0.65 eV on average, and was usually too narrow."}}, "run_times": {"this_property": ["HSE06 single point with band energies (9 atoms, 49 k-points, bands at 4 k-points): 10 s on 16 vCPUs (AMD EPYC).", "r²SCAN+SOC single point with band energies (9 atoms, 108 k-points, with a search for the band edges over many further k-points): 8 s on 16 vCPUs (AMD EPYC).", "Together these used 4.8 vCPU-minutes.", "Of these, the runs added for a study of the band edges with spin–orbit coupling (methods run: r²SCAN+SOC) used 2.1 vCPU-minutes.", "A calculation may also rest on runs that weren't added for it."]}}